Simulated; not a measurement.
{"formula": "Y2Pt6Si", "space_group": "R-3m", "property": "relaxed structure and formation energy", "method": {"name": "r²SCAN", "program": "our DFT code", "known_error": "On alloys and other crystals with few anions or none in our tests, it missed measured formation enthalpies by 0.05 eV per atom and volumes by 1.5% on average. Its competing phases and elements may have used any of our builds. Put on one zero, their energies agreed within 0.13 meV per atom in nine of ten, but about one magnetic run in fifty ended in another state."}, "notes": ["A learned potential took the relaxation's first steps, and DFT finished it. No distortion of lower symmetry was looked for, except any that an order of spins or orbitals brings, so the crystal may be unstable against one.", "The values with spin–orbit coupling rest on a further run, with no atom moved. All the others leave it out. In our tests on six compounds, our DFT code and VASP differed by 0.01 eV per atom on average in the coupling's effect on the formation energy.", "The hull is built from a list of measured and predicted phases of these elements, in the same method. Most of those were relaxed by a learned potential and then loosely by DFT, which in a few left the potential's cell as it was.", "In our tests the cohesive energies of 22 transition metals missed by 0.4 eV per atom on average, and a compound carries its elements' errors in proportion.", "The states at the Fermi level are averaged over about 0.1 eV.", "The formation energy is relative to hcp Y (ferromagnetic in r²SCAN, unlike the real metal; the moments lower that metal by about 40 meV per Y atom), fcc Pt and diamond Si."], "caution": "Some of these results are doubtful; see the notes after them.", "values": {"formation_energy_eV_per_atom": -1.175, "energy_above_hull_meV_per_atom": 0, "cohesive_energy_eV_per_atom": 6.4, "band_gap_eV": 0.0, "states_at_fermi_level_per_eV_per_atom": 0.33, "unenhanced_sommerfeld_coefficient_mJ_per_K2_per_mol_of_atoms": 0.78, "density_g_per_cm3": 14.44, "volume_Å3_per_atom": 17.59, "magnetic_order": "none", "formation_energy_with_spin_orbit_eV_per_atom": -1.135, "band_gap_with_spin_orbit_eV": 0.0, "states_at_fermi_level_with_spin_orbit_per_eV_per_atom": 0.35, "dimensions_of_bonding": 3, "is_polar": false, "nearest_neighbours_Å": {"Pt–Si": 2.39, "Y–Pt": 2.93}, "neighbours": {"Y": "12 Pt (6 at 2.93, 3 at 3.11 and 3 at 3.53 Å) and 3 Si at 3.37 Å", "Pt": "1 Si at 2.39 Å, 6 Pt (2 at 2.79, 2 at 2.80 and 2 at 2.83 Å) and 4 Y (2 at 2.93, 1 at 3.11 and 1 at 3.53 Å)", "Si": "6 Pt at 2.39 Å"}, "shortest_distances_of_other_pairs_Å": {"Y–Y": 3.72}, "lowest_mixture_of_other_formulas": [{"formula": "YPt3Si", "space_group": "P4mm", "share_of_atoms": 0.556, "formation_energy_eV_per_atom": -1.163, "structure_is_by_analogy": true}, {"formula": "YPt3", "space_group": "Pm-3m", "share_of_atoms": 0.444, "formation_energy_eV_per_atom": -1.057, "structure_is_from": "the Materials Project"}], "energy_above_that_mixture_meV_per_atom": -59}, "structure": {"cell": {"a": 5.618, "c": 17.374}, "sites": [["Y", "6c", 0, 0, 0.2811], ["Pt", "18h", 0.1656, 0.8344, 0.566], ["Si", "3a", 0, 0, 0]], "relaxed_in": "r²SCAN", "before_relaxation": {"source": "a guess, made by putting other elements into another crystal's structure, and relaxing or resizing it with learned potentials", "space_group": "R-3m", "cell": {"a": 5.727, "c": 16.873}, "sites": [["Y", "6c", 0, 0, 0.2723], ["Pt", "18h", 0.1632, 0.8368, 0.5683], ["Si", "3a", 0, 0, 0]]}}, "notes_on_the_results": {"notes": ["Learned potentials relaxed some other structures of this formula and put them higher, and DFT didn't calculate them, so one may still be lower.", "No lower state came from starting with parallel spins."]}, "run_times": {"relaxation_and_ground_state": ["The learned potential PET-MAD, first guess at the structure, which DFT may not use (9 atoms): 7 s on 4 vCPUs (AMD EPYC).", "Our DFT code, r²SCAN single point, 5 runs (9 atoms): from 7 s (200 k-points, light settings) to 14 s (675 k-points) on 4 vCPUs (AMD EPYC), summing to 49 s.", "Our DFT code, r²SCAN relaxation (9 atoms, 245 k-points, 5 steps): 9 s on 16 vCPUs (AMD EPYC).", "Our DFT code, r²SCAN single point with band energies (9 atoms, 320 k-points, bands at 165 k-points): 20 s on 16 vCPUs (Intel Xeon).", "Our DFT code, r²SCAN single point with density of states (9 atoms, 100 k-points, 800-point k-mesh for the density of states): 14 s on 4 vCPUs (AMD EPYC).", "Our DFT code, r²SCAN+SOC single point with density of states (9 atoms, 100 k-points, 800-point k-mesh for the density of states): 16 s on 16 vCPUs (AMD EPYC).", "Together these used 17 vCPU-minutes."]}}